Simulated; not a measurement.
{"formula": "ScZr3C2Te2", "space_group": "P3m1", "property": "orbital make-up of the electronic states", "method": {"name": "r²SCAN, with Löwdin's projections of the states", "program": "our DFT code", "known_error": "In our tests on 61 crystals, our DFT code and VASP agreed within 0.05 eV on a centre and 1 point on a share nine times in ten, but another choice of orbitals often changes a share by 10 to 60% of itself, and typically moves a centre by 0.1 eV, or by 0.3 for an early metal's d and 0.7 for a metal's p."}, "notes": ["Our DFT code projects the states on free atoms' orbitals, made orthogonal by Löwdin's method, and our own script averages over energy, so counts and shares are approximate.", "A shell's centre is the mean energy of the middle 80% of its filled states, over all its element's atoms, and its marks are the means around their 10% and 90% points. Its count includes its share of the bonds, so a formally empty shell has one too.", "Energies are from the Fermi level, and states are counted down to −17 eV. A shell may have gaps between its marks, so its centre is a mean and needn't be a level. Weight in a distant band can pull a mark far out, and the centre too.", "Densities of states are of both spins, and are converged to about 5%, except beside narrow peaks and in dips. Those at the Fermi level are averaged over about 0.1 eV, so beside a steep edge they take in its tail.", "The rest of the states lies in shells that aren't named, such as most elements' outer s, or in no orbital, as between the atoms. Most metals' empty p shells aren't projected on, so their neighbours' counts and shares take in part of that weight.", "The d shell of Sc is wide enough to take in part of the neighbours' states, so its weight in the filled states and at the Fermi level can be too high.", "These states are calculated without spin–orbit coupling, which would split Te 5p."], "values": {"filled_shells": {"Sc 3d": {"electrons_per_atom": 1.8, "centre_eV": null, "lower_mark_eV": null, "upper_mark_eV": -0.2}, "Zr 4d": {"electrons_per_atom": 3.0, "centre_eV": null, "lower_mark_eV": null, "upper_mark_eV": -0.4}, "C 2p": {"electrons_per_atom": 3.4, "centre_eV": -2.91, "lower_mark_eV": -4.2, "upper_mark_eV": -2.0}, "Te 5s": {"electrons_per_atom": 1.7, "centre_eV": -12.15, "lower_mark_eV": -13.2, "upper_mark_eV": -9.6}, "Te 5p": {"electrons_per_atom": 4.4, "centre_eV": -3.81, "lower_mark_eV": null, "upper_mark_eV": -1.3}}, "states_at_the_fermi_level_per_eV_per_atom": 0.35, "mean_states_per_eV_per_atom_in_ranges_from_the_fermi_level": {"−1.5 to 0 eV": 0.35, "−0.3 to 0 eV": 0.43, "0 to 0.3 eV": 0.24, "0 to 1.5 eV": 0.34}, "shares_at_the_fermi_level_percent": {"Zr 4d": 60, "Sc 3d": 21, "Te 5p": 8, "C 2p": 5, "Te 5s": 1, "the rest": 4}, "states_at_the_fermi_level_per_eV_per_atom_of_its_element": {"Sc 3d": 0.59, "Zr 4d": 0.56, "C 2p": 0.077, "Te 5s": 0.009, "Te 5p": 0.12}}, "structure": {"cell": {"a": 3.558, "c": 13.28}, "sites": [["Sc", "1a", 0, 0, 0], ["Zr", "1a", 0, 0, 0.3199], ["Zr", "1b", "1/3", "2/3", 0.4983], ["Zr", "1b", "1/3", "2/3", 0.8216], ["C", "1c", "2/3", "1/3", 0.4089], ["C", "1c", "2/3", "1/3", 0.9088], ["Te", "1a", 0, 0, 0.6597], ["Te", "1b", "1/3", "2/3", 0.1606]], "relaxed_in": "r²SCAN", "starting_structure": "a calculated one from the Open Quantum Materials Database"}, "ground_state": {"method": "r²SCAN", "program": "our DFT code", "energy_above_hull_meV_per_atom": 95, "magnetic_order": "none"}, "notes_on_the_results": {"notes": ["Part of Sc 3d lies far down, among the s bands, which pull its lower mark down to −7.6 eV, and can pull its centre too, which comes out at −2.36 eV, so neither is given as a value.", "Part of Zr 4d lies far down, among the s bands, which pull its lower mark down to −8.2 eV, and can pull its centre too, which comes out at −2.92 eV, so neither is given as a value.", "Part of Te 5p lies far down, among the s bands, which pull its lower mark down to −5.8 eV, so that isn't given as a value.", "Within 1.5 eV of the Fermi level the density of states, per eV and atom and averaged over about 0.1 eV, is highest (0.54) at +1.30 eV. Within 1.5 eV of the Fermi level it is lowest (0.19) at −1.40 eV."]}, "run_times": {"this_property": ["Our DFT code, r²SCAN single point with density of states (8 atoms, 432 k-points, 2,205-point k-mesh for the density of states): 22 s on 16 vCPUs (AMD EPYC)."]}}